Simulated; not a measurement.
{"formula": "K2ZnSn2Se6", "space_group": "P4/ncc", "property": "relaxed structure and ground state", "method": {"name": "RPBE", "program": "dft", "in_general": "The crystal is relaxed with density functional theory in a plane-wave PAW code, using RPBE, a GGA functional, with spin. DFT starts from a learned potential's guess (PET-MAD or PET-OMat) where that lies near the starting structure, and from the starting structure too where the guess goes far. A few collinear magnetic orders are tried wherever a moment survives, and the relaxation keeps the starting symmetry unless such an order lowers it. All this is at 0 K, for perfectly ordered crystals, without zero-point energy, spin–orbit coupling, a Hubbard U or long-range dispersion forces."}, "structure": {"origin_choice": 2, "cell": {"a": 8.884, "c": 20.235}, "sites": [["K", "4c", 0.25, 0.25, 0.0489], ["K", "4c", 0.25, 0.25, 0.3282], ["Zn", "4b", 0.75, 0.25, 0], ["Sn", "8e", 0.75, 0.25, 0.162], ["Se", "8f", 0.0958, 0.9042, 0.25], ["Se", "16g", 0.0841, 0.6048, 0.0817]], "relaxed_in": "RPBE", "starting_structure": "a measured one from the Crystallography Open Database", "before_relaxation": {"space_group": "P4/ncc", "origin_choice": 2, "cell": {"a": 8.151, "c": 19.57}, "sites": [["K", "4c", 0.25, 0.25, 0.0252], ["K", "4c", 0.25, 0.25, 0.3234], ["Zn", "4b", 0.75, 0.25, 0], ["Sn", "8e", 0.75, 0.25, 0.1617], ["Se", "8f", 0.0853, 0.9147, 0.25], ["Se", "16g", 0.0711, 0.5924, 0.0815]]}}, "values": {"volume_Å3_per_atom": 36.29, "density_g_per_cm3": 3.56, "formation_energy_eV_per_atom": -0.718, "band_gap_eV": 1.71, "least_direct_gap_eV": 1.73, "magnetic_order": "none"}, "measured": ["Measured at an unlisted temperature: a = 8.151 Å and c = 19.570 Å (Zhou et al., Dalton Transactions, 2016; COD 7038846). The relaxed volume is 22.8% larger. In the measured cell, the relaxed fractional coordinates put the farthest atom 0.46 Å from its measured place. One K atom's nearest K in the measured crystal lies at 3.95 Å, and in the relaxed one those two lie 4.47 Å apart. One K atom's 8 nearest Se in the measured crystal lie at a mean of 3.46 Å, and in the relaxed one the same atoms lie at a mean of 3.86 Å. Either the calculation or the measurement may be at fault, since published coordinates are often much less sure than the cell."], "notes_on_the_results": {"notes": ["Relaxed K₂ZnSn₂Se₆: space group P4/ncc, 44 atoms in the primitive cell, 36.29 Å³ per atom, 3.56 g/cm³", "Neighbours: K1 has 8 Se (4 at 3.54 and 4 at 4.18 Å). K2 has 8 Se (4 at 3.71 and 4 at 3.72 Å). Zn has 4 Se at 2.56 Å [ZnSe₄ tetrahedron, angles 100 to 115°]. Sn has 4 Se (2 at 2.55 and 2 at 2.63 Å) [SnSe₄ tetrahedron, angles 95 to 118°]. Se1 has 2 Sn at 2.63 Å (85° apart) and 2 K at 3.72 Å. Se2 has 1 Sn at 2.55 Å, 1 Zn at 2.56 Å (Sn–Se–Zn 80°) and 3 K (1 at 3.54, 1 at 3.71 and 1 at 4.18 Å). The shortest Zn–Sn distance is 3.28 Å and Sn–Sn 3.56 Å.", "DFT ends in this structure from a learned potential's guess, which lay near the starting structure.", "Formation energy: −0.718 eV per atom, from bcc K (space group Im-3m), hcp Zn (space group P6_3/mmc), grey Sn (space group Fd-3m) and trigonal Se (space group P3_121).", "Magnetism: no moments survive from a start with parallel spins.", "Band gap (RPBE): 1.71 eV, indirect, from a point near k = (0.25, 0.25, 0) to Γ. At their nearest, the two edges' k-points lie 0.25 Å⁻¹ apart. The least direct gap is 1.73 eV, at Γ. Here k is in the reciprocal axes of the conventional cell."]}, "run_times": {"this_calculation": ["The learned potential PET-MAD, first guess at the structure, which DFT may not use (44 atoms): 12 s on 4 vCPUs (Intel Xeon).", "RPBE single point (44 atoms, 8 k-points, spin-polarised): 71 s on 4 vCPUs (AMD EPYC).", "RPBE relaxation, 3 runs (44 atoms): from 34 s (32 k-points, 2 steps) to 54 s (8 k-points, 4 steps) on 16 vCPUs, summing to 2.3 min.", "RPBE single point with band energies, 2 runs (44 atoms, 8 k-points): 21 s (bands at 19 k-points) and 22 s (bands at 18 k-points) on 16 vCPUs (AMD EPYC).", "Together these used 54 vCPU-minutes."]}}